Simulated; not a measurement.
{"formula": "Sr4V3O10", "space_group": "Immm", "property": "electric field gradients and quadrupole couplings", "method": {"name": "r²SCAN+U (U = 1 eV on V)", "program": "dft", "known_error": "In our tests on 74 crystals, none a known magnet or with a U, 83 quadrupole couplings lay typically 10% from the measured ones, but small ones can be far off, and in four salts with nearly degenerate d orbitals Fe's Mössbauer splittings were mostly 1.6 to 3 times too large."}, "notes": ["The gradients are for atoms at rest. Vzz is the tensor's principal value of largest size. A coupling is the size of eQVzz/h, for the isotope's tabulated quadrupole moment Q (Stone, IAEA, INDC(NDS)-0833, 2021). A site's number counts its element's sites in the structure's order.", "The gradients are those of the magnetic state, whose order, uneven filling of the orbitals or slight distortion can give a site a gradient or an asymmetry that the structure's symmetry forbids. Where it makes a site's atoms differ, the largest is given. An NQR line leaves out the hyperfine field of that order, which would split it.", "The remaining notes are on the crystal's structure and ground state.", "r²SCAN+U can choose the wrong magnetic order, or give one to a crystal that really has none.", "A U can give moments to a compound with one d electron that really has none, as it does the metal SrVO₃, and VO₂, whose ions really pair.", "With a U, an order of the d orbitals can distort a crystal far more than it really does."], "caution": "Some of these results are doubtful; see the notes after them.", "values": {"sites": {"Sr1": {"Vzz_1e21_V_per_m2": -3.92, "asymmetry": 0.07, "isotope": "87Sr", "quadrupole_coupling_size_MHz": 28.9, "highest_NQR_line_MHz": 4.81}, "Sr2": {"Vzz_1e21_V_per_m2": 0.64, "asymmetry": 0.66, "isotope": "87Sr", "quadrupole_coupling_size_MHz": 4.75, "highest_NQR_line_MHz": 0.762}, "V1": {"Vzz_1e21_V_per_m2": 5.86, "asymmetry": 0.33, "Vzz_axis": "along a (towards a neighbouring O)", "isotope": "51V", "quadrupole_coupling_size_MHz": 7.37, "highest_NQR_line_MHz": 1.56}, "V2": {"Vzz_1e21_V_per_m2": 3.07, "asymmetry": 0.59, "Vzz_axis": "along c (towards a neighbouring O)", "isotope": "51V", "quadrupole_coupling_size_MHz": 3.85, "highest_NQR_line_MHz": 0.796}, "O1": {"Vzz_1e21_V_per_m2": 2.9, "asymmetry": 0.27, "isotope": "17O", "quadrupole_coupling_size_MHz": 1.79, "highest_NQR_line_MHz": 0.531}, "O2": {"Vzz_1e21_V_per_m2": 4.22, "asymmetry": 0.93, "isotope": "17O", "quadrupole_coupling_size_MHz": 2.62, "highest_NQR_line_MHz": 0.7}, "O3": {"Vzz_1e21_V_per_m2": 2.76, "asymmetry": 0.14, "isotope": "17O", "quadrupole_coupling_size_MHz": 1.71, "highest_NQR_line_MHz": 0.51}, "O4": {"Vzz_1e21_V_per_m2": 0.93, "asymmetry": 0.2, "isotope": "17O", "quadrupole_coupling_size_MHz": 0.575, "highest_NQR_line_MHz": 0.171}, "O5": {"Vzz_1e21_V_per_m2": 4.07, "asymmetry": 0.13, "isotope": "17O", "quadrupole_coupling_size_MHz": 2.52, "highest_NQR_line_MHz": 0.754}, "O6": {"Vzz_1e21_V_per_m2": 5.12, "asymmetry": 0.32, "isotope": "17O", "quadrupole_coupling_size_MHz": 3.17, "highest_NQR_line_MHz": 0.933}}}, "structure": {"cell": {"a": 3.845, "b": 3.898, "c": 27.655}, "sites": [["Sr", "4i", 0, 0, 0.2988], ["Sr", "4i", 0, 0, 0.4306], ["V", "2a", 0, 0, 0], ["V", "4i", 0, 0, 0.1389], ["O", "2b", 0, 0.5, 0.5], ["O", "2d", 0.5, 0, 0.5], ["O", "4i", 0, 0, 0.0718], ["O", "4i", 0, 0, 0.2078], ["O", "4j", 0.5, 0, 0.1389], ["O", "4j", 0.5, 0, 0.3609]], "relaxed_in": "r²SCAN+U (U = 1 eV on V)", "starting_structure": "a calculated one from the Materials Project"}, "ground_state": {"method": "r²SCAN+U", "program": "dft", "energy_above_hull_meV_per_atom": 10, "magnetic_order": "antiferromagnetic"}, "notes_on_the_results": {"notes": ["At V1, a coarser mesh of k-points changes the gradient by 10%.", "By Löwdin's projections, V1's d orbitals hold 3.23 electrons, and dxy + dx²−y² − (dxz + dyz)/2 − dz² is +0.47, with z along the axis of Vzz; V2's d orbitals hold 3.20 electrons, and dxy + dx²−y² − (dxz + dyz)/2 − dz² is +0.41, with z along the axis of Vzz. These counts move charge from anions to cations, so they compare only between sites with like neighbours, and to about 0.03 electron. A positive imbalance makes Vzz more positive, but uneven p orbitals, which aren't counted, often outweigh it.", "At Sr1, Sr2, O1, O2, O3, O4, O5 and O6, a coarser mesh of k-points may change the gradient by up to a quarter, or by 0.04 × 10²¹ V/m² where it is small.", "Where the asymmetry is near 1, Vzz's sign and axis say little.", "The remaining notes are on the crystal's structure and ground state.", "The crystal's structure is within 0.1 Å of space group I4/mmm.", "The crystal's relaxation began in space group I4/mmm with 17 atoms in the primitive cell, and didn't keep that symmetry.", "The electrons with a U may settle in several states, and this is the lowest that a search found in this cell.", "The crystal comes out as a metal with its U, which suits insulators: a U favours moments, and an order of charges or orbitals that would open a gap can be missed."]}, "run_times": {"this_property": ["r²SCAN+U single point with electric field gradients, 2 runs (34 atoms, spin-polarised): 66 s (144 k-points) and 1.8 min (315 k-points) on 16 vCPUs.", "r²SCAN+U single point (34 atoms, 225 k-points, spin-polarised): 2.6 min on 16 vCPUs (Intel Xeon).", "Together these used 88 vCPU-minutes."]}}